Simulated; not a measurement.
{"formula": "V2Rh3Cu", "space_group": "Cmmm", "property": "magnetic ground state among collinear orders", "method": {"name": "r²SCAN", "program": "dft", "known_error": "On metals of V to Ni other than oxides and halides in our tests, it told rightly whether a magnet has a net moment or is an antiferromagnet in 82 of 96, made strong magnets' net moments 14% too large on average, and gave moments to 13 of 22 that have no magnetic order. Its competing phases and elements may have used any of our builds. Put on one zero, their energies agreed within 0.13 meV per atom in nine of ten, but about one magnetic run in fifty ended in another state."}, "notes": ["The moments are spins alone, and a site's is that within a sphere whose radius is about 0.4 of its atom's shortest bond.", "Plain r²SCAN's moments in the antiferromagnetic metals that we tested were about right where the measured ones are large, but 1 to 2 μB too high where those are about 2 μB or less. Plain r²SCAN also gives moments, small or large, to many metals that have no magnetic order."], "caution": "Some of these results are doubtful; see the notes after them.", "values": {"magnetic_order": "antiferromagnetic", "kind_of_order_is_decided_in_this_method": false, "net_moment_μB_per_formula_unit": 0.0, "site_moments_μB": {"V": [1.05, -1.05]}, "list_of_orders": [{"order": "the ground state's order (spins opposed in none of the V–V pairs at 2.76 Å, all at 3.50 Å and all at 3.84 Å)", "energy_meV_per_magnetic_atom": -0.9}, {"order": "parallel spins", "energy_meV_per_magnetic_atom": 0}, {"order": "spins opposed in none of the V–V pairs at 2.76 Å, none at 3.50 Å and all at 3.84 Å", "energy_meV_per_magnetic_atom": 10.3}, {"order": "spins opposed in none of the V–V pairs at 2.76 Å, all at 3.50 Å and none at 3.84 Å", "energy_meV_per_magnetic_atom": 16.5}, {"order": "spins opposed in all of the V–V pairs at 2.76 Å, none at 3.50 Å and all at 3.84 Å", "energy_meV_per_magnetic_atom": 87}]}, "structure": {"cell": {"a": 3.923, "b": 11.58, "c": 3.494}, "sites": [["V", "4i", 0, 0.3334, 0], ["Rh", "2c", 0.5, 0, 0.5], ["Rh", "4j", 0, 0.1671, 0.5], ["Cu", "2a", 0, 0, 0]], "relaxed_in": "r²SCAN", "starting_structure": "a calculated one from the Alexandria database"}, "ground_state": {"method": "r²SCAN", "program": "dft", "energy_above_hull_meV_per_atom": 40}, "notes_on_the_results": {"notes": ["By their coarse meshes of k-points, the list's energies can be several meV off.", "The magnetic order is undecided, since the lowest states are too close to rank with confidence. One of them has a net moment of 2.1 μB per formula unit, and the values are for another. Spins are parallel out to 2.75 Å, and opposed in all of the V–V pairs at 3.49 Å and in all at 3.86 Å.", "This is the lowest state found from 13 collinear starts. The list's distances and energies, per V, are from rougher runs with fewer k-points, on the structure relaxed from parallel spins. With the two compared states relaxed and with the full k-points, this state lies 2.2 meV per V below parallel spins. The list leaves out further states, from +50 up."]}}